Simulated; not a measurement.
{"subject": "Diffusion of one Zn adatom on bare α-quartz SiO₂(0001), closed by siloxane bridges", "series": ["Adatoms on bare α-quartz SiO₂(0001), closed by siloxane bridges, in which the adatom changes", "Zn adatoms on bare faces of compounds and semiconductors, in which the substrate changes"], "substrate": "The cell has H₁₄O₇₇Si₃₅ and one adatom, in 12.88 × 12.88 Å at 120°, and is 23.4 Å high. The slab was cut from the bulk crystal, with five planes of Si. Its lowest layers are held at the bulk's places, and their cut bonds are capped with OH. Its top was annealed with the learned potential PET-MAD-S 1.6, and r²SCAN+rVV10 then chose among several forms. Its lattice constants are r²SCAN+rVV10's. Its highest filled level lies at its back. The clean slab was relaxed in each semilocal method, also from one random shake, which found nothing lower by over 0.02 eV.", "method": {"r²SCAN+rVV10": "Plane-wave PAW in the DFT code, with a cutoff of 570 eV (the middle of a smooth one), 2 × 2 k-points centred on Γ, Gaussian smearing of 0.01 eV extrapolated to zero, and a dipole correction. Spin is collinear, with a free moment. Each site and saddle is converged to 0.03 eV/Å on DFT's own forces, and each saddle's DFT curvature along its path is negative or nearly zero, unless a doubt says otherwise. Forces had an SCF tolerance of 1e-6 eV an atom, which is looser than the default. Each energy had the default, and the program's search for lower electronic states.", "rev-vdW-DF2": "Converged in the same way in the same cell, with a cutoff of 510 eV. Its points began at r²SCAN+rVV10's, and it had no search of its own for other sites or paths.", "PBEsol": "Converged in the same way in the same cell, with a cutoff of 510 eV. Its points began at r²SCAN+rVV10's, and it had no search of its own for other sites or paths.", "HSE06+D3(BJ)": "Single points on r²SCAN+rVV10's structures, at 510 eV, with the search for lower electronic states. D3 has its published weights, under which its coefficients can jump along a path, so the barriers are HSE06's without it. Only each route's highest saddle was repeated.", "search": "The learned potential PET-MAD-S v1.6.0, corrected to this case's 81 r²SCAN+rVV10 points, proposed the structures. From 18 unlike places it found 4 sites and traced 8 paths between sites. Exchange with the surface's atoms isn't covered. Every energy here is DFT's, but which sites a saddle joins, and the stability of each point in other directions, rest on that corrected potential. Routes that stop at a minimum beneath the surface weren't sought.", "left_out": "The energies have no zero-point or thermal part, and no spin–orbit coupling. The cell is neutral, and the surface has no defects but those named."}, "known_errors": ["Against 87 measured barriers on flat faces, mostly of metals, r²SCAN+rVV10's median error is 26% (0.08 eV), more often too high than too low, which misses our mark of 20%. Between cases that share an adatom or a substrate and differ by over 0.1 eV, it has the right order in 169 of 186 pairs, with a mean error of 47% of the mean difference. The measurements have errors too, and those of different laboratories sometimes differ severalfold. Only 9 of them aren't on metals (Ge(001), Si(001), TiO2(110), graphene), and there the median error is 31% (0.09 eV), or 26% in PBEsol.", "Against 26 measured adsorption energies of metal atoms, nearly all on metals, r²SCAN+rVV10's median error is 26% (0.53 eV; always guessing the measured median gives 15%), and it binds too strongly in 21. That misses our mark of 10%.", "A harder search from other starts, begun on another potential, was made for 19 random cases of this sort (4 slower ones, on the less symmetric faces above all, had not ended, and may do worse). It changed 1 of 18 barriers by over 0.03 eV (+0.12 eV), and 3 more had a value in only one of the searches. Rearranged structures are only met by chance, and it met one over 0.1 eV below the usual search's lowest in 4 of those cases. In one its lowest site was 0.1 eV (3%) lower.", "Thicker or wider slabs of this sort weren't tried with an adatom."], "meanings": "An adsorption energy is from the clean slab and the free atom, and is negative where the atom binds. A barrier for hopping is the highest saddle on the lowest route that was found from the adatom's lowest site to a copy of it, less that site's energy. A structure counts as rearranged, and not as a site, if an atom of the slab has left its place, or if the adatom lies over 2 Å below where it would touch the slab from above (by covalent radii).", "energies_eV": {"barrier for hopping, in the easiest direction": {"r²SCAN+rVV10": 0.02, "rev-vdW-DF2": 0.015, "PBEsol": 0.003}, "barrier for hopping, in any other direction": {"r²SCAN+rVV10": 0.024, "rev-vdW-DF2": 0.018, "PBEsol": 0.005}, "adsorption energy": {"r²SCAN+rVV10": -0.107, "rev-vdW-DF2": -0.1, "PBEsol": -0.02, "HSE06+D3(BJ)": -0.235}}, "not_found": ["HSE06 has no barrier for hopping in the easiest direction, as it puts the saddle's structure 0.009 eV below the site's.", "HSE06 has no barrier for hopping in any other direction, as it puts the saddle's structure 0.009 eV below the site's."], "agreement_between_methods": ["The barrier for hopping spans 0.017 eV among these 3 methods, or 134% of their mean size.", "The adsorption energy spans 0.215 eV among these 4 methods, or 186% of their mean size.", "They agree on the sign of each energy that more than one of them gives."], "rates_per_second": {"about": "At 25, 100, 250 and 400 °C, for crossing one copy of that saddle from the site that its barrier counts from, by transition-state theory with no tunnelling or recrossing. The prefactors haven't been checked against measurements, and an error of 0.1 eV in a barrier changes a rate 49-fold at 25 °C and 5.6-fold at 400 °C.", "hopping, in the easiest direction": {"prefactor": "6.2e12, 7.8e12, 1.1e13, 1.4e13 (assumed to be kT/h, so these rates may be tenfold off or more)", "note": "The barrier is under 3 kT from 25 °C in r²SCAN+rVV10, rev-vdW-DF2 and PBEsol. The motion is then no longer by separate hops, and the rate is only a scale.", "r²SCAN+rVV10": "2.9e12, 4.2e12, 7.0e12, 9.9e12", "rev-vdW-DF2": "3.5e12, 4.9e12, 7.8e12, 1.1e13", "PBEsol": "5.5e12, 7.1e12, 1.0e13, 1.3e13", "fastest_over_slowest": "1.9, 1.7, 1.5, 1.3"}, "hopping, in any other direction": {"prefactor": "6.2e12, 7.8e12, 1.1e13, 1.4e13 (assumed to be kT/h, so these rates may be tenfold off or more)", "note": "The barrier is under 3 kT from 25 °C in r²SCAN+rVV10, rev-vdW-DF2 and PBEsol. The motion is then no longer by separate hops, and the rate is only a scale.", "r²SCAN+rVV10": "2.4e12, 3.7e12, 6.4e12, 9.3e12", "rev-vdW-DF2": "3.1e12, 4.4e12, 7.3e12, 1.0e13", "PBEsol": "5.1e12, 6.7e12, 9.8e12, 1.3e13", "fastest_over_slowest": "2.1, 1.8, 1.5, 1.4"}}, "routes_in_r²SCAN+rVV10": {"barrier for hopping, in the easiest direction": "On the corrected potential the route has 3 moves, of 2.0, 2.3 and 2.1 Å, and advances by (4.6, -1.6) Å.", "barrier for hopping, in any other direction": "On the corrected potential the route has 3 moves, of 1.7, 1.7 and 2.1 Å, and advances by (3.7, 3.2) Å."}, "sites_and_saddles_in_r²SCAN+rVV10": {"lowest site": {"nearest_neighbours_A": "1 O at 3.49, 1 O at 3.51, 1 O at 3.54, 1 O at 3.99, 1 O at 4.19, 1 Si at 4.37, 1 Si at 4.40, 1 Si at 4.43, 1 O at 4.44", "height_over_the_clean_slab's_outermost_atom_A": 2.86, "most_displaced_atom_of_the_slab": "O, by 0.01 Å", "adatom's_Bader_charge_e": 0.03, "adatom's_Hirshfeld_moment_muB": 0.0, "highest_filled_and_lowest_empty_level_at_the_sampled_k_points_from_the_vacuum_eV": {"r²SCAN+rVV10": [-6.09, -2.35], "HSE06+D3(BJ)": [-6.17, -2.08]}, "atoms_around_the_adatom_A": "Zn 0.00 0.00 0.00; O 1.57 1.06 -2.94; O -1.61 0.45 -3.09; O 0.51 -2.02 -2.86; O -0.41 2.76 -2.85; O -2.11 -2.12 -2.93"}, "saddle of the hop in the easiest direction": {"energy_over_the_lowest_site_eV": 0.02, "nearest_neighbours_A": "1 O at 3.58, 1 O at 3.63, 1 O at 3.84, 1 Si at 3.88, 1 O at 4.37, 1 Si at 4.51", "height_over_the_clean_slab's_outermost_atom_A": 3.21, "most_displaced_atom_of_the_slab": "O, by 0.01 Å", "adatom's_Bader_charge_e": 0.03, "adatom's_Hirshfeld_moment_muB": 0.0, "highest_filled_and_lowest_empty_level_at_the_sampled_k_points_from_the_vacuum_eV": {"r²SCAN+rVV10": [-6.19, -2.27], "HSE06+D3(BJ)": [-6.26, -2.0]}, "adatom's_rough_share_of_the_motion_along_the_path": 1.0, "atoms_around_the_adatom_A": "Zn 0.00 0.00 0.00; O -1.55 -0.24 -3.21; O 0.94 0.63 -3.44; O 0.43 -1.94 -3.29; Si -0.10 -0.52 -3.84; O -0.49 2.84 -3.29"}, "saddle of the hop in another direction": {"energy_over_the_lowest_site_eV": 0.024, "nearest_neighbours_A": "2 O at 3.57, 1 Si at 3.93, 1 O at 4.03, 1 O at 4.55", "height_over_the_clean_slab's_outermost_atom_A": 3.26, "most_displaced_atom_of_the_slab": "O, by 0.01 Å", "adatom's_Bader_charge_e": 0.02, "adatom's_Hirshfeld_moment_muB": 0.0, "highest_filled_and_lowest_empty_level_at_the_sampled_k_points_from_the_vacuum_eV": {"r²SCAN+rVV10": [-6.18, -2.28], "HSE06+D3(BJ)": [-6.25, -2.01]}, "adatom's_rough_share_of_the_motion_along_the_path": 1.0, "atoms_around_the_adatom_A": "Zn 0.00 0.00 0.00; O 0.73 -0.98 -3.35; O -1.25 0.72 -3.27; Si 0.20 0.44 -3.90; O 1.23 1.59 -3.49; O -2.45 -1.59 -3.49"}, "other site 1": {"energy_over_the_lowest_site_eV": 0.015, "nearest_neighbours_A": "1 O at 3.55, 2 O at 3.66, 1 Si at 4.04, 1 Si at 4.07", "height_over_the_clean_slab's_outermost_atom_A": 3.11, "most_displaced_atom_of_the_slab": "O, by 0.02 Å", "adatom's_Bader_charge_e": 0.03, "adatom's_Hirshfeld_moment_muB": 0.0, "highest_filled_and_lowest_empty_level_at_the_sampled_k_points_from_the_vacuum_eV": {"r²SCAN+rVV10": [-6.17, -2.29]}, "atoms_around_the_adatom_A": "Zn 0.00 0.00 0.00; O 1.10 -0.45 -3.35; O -1.39 -1.32 -3.11; O -0.34 1.76 -3.19; Si 1.01 1.11 -3.75; Si 0.06 -1.61 -3.74"}}, "clean_surface": {"band_edges_on_a_Γ_centred_3x3_mesh_from_the_vacuum_eV": {"r²SCAN+rVV10": [-8.75, -2.25], "HSE06+D3(BJ)": [-9.68, -1.99]}, "the_same_at_the_k_points_of_the_adatom's_runs,_which_can_miss_the_edges": {"r²SCAN+rVV10": [-8.75, -2.25], "HSE06+D3(BJ)": [-9.68, -1.99]}}, "free_atom": {"moment_muB": {"r²SCAN+rVV10": 0.0, "rev-vdW-DF2": 0.0, "PBEsol": 0.0, "HSE06+D3(BJ)": 0.0}}, "run_times": ["r²SCAN+rVV10 relaxation of a clean slab (126 atoms): 133 s on 16 vCPUs (AMD EPYC).", "search for sites and paths on the learned potential PET-MAD-S v1.6.0 (127 atoms): 249 s on 16 vCPUs (Intel Xeon).", "r²SCAN+rVV10 single points that steer the search in the DFT code, 17 runs (127 atoms): 96 to 537 s each on 16 vCPUs (AMD EPYC, Intel Xeon, Intel Xeon 6975P-C).", "search for sites and paths on the learned potential PET-MAD-S v1.6.0, corrected to the DFT points so far, 6 runs (127 atoms): 222 to 454 s each on 16 vCPUs (Intel Xeon).", "r²SCAN+rVV10 points that settle a minimum, and its search for lower states, in the DFT code, 5 runs (127 atoms): 253 to 505 s each on 16 vCPUs (AMD EPYC, AMD EPYC 9755, Intel Xeon).", "r²SCAN+rVV10 points that settle a saddle, and its search for lower states, in the DFT code, 9 runs (127 atoms): 304 to 1,091 s each on 16 vCPUs (AMD EPYC, Intel Xeon, Intel Xeon 6975P-C).", "r²SCAN+rVV10 single point of a clean slab, with the search for lower states, in the DFT code (126 atoms): 94 s on 16 vCPUs (AMD EPYC).", "r²SCAN+rVV10 states of a free atom in the DFT code (1 atoms): 24 s on 8 vCPUs (AMD EPYC).", "r²SCAN+rVV10 single point of a clean slab, for its band edges, in the DFT code (126 atoms): 9 s on one H200.", "r²SCAN+rVV10 single points for the adatom's vibrations in the DFT code, 3 runs (127 atoms): 126 to 207 s each on 16 vCPUs (AMD EPYC, AMD EPYC 9755).", "rev-vdW-DF2 relaxation of a clean slab, 2 runs (126 atoms): 51 to 111 s each on 16 vCPUs (AMD EPYC).", "rev-vdW-DF2 single point of a clean slab, with the search for lower states, in the DFT code (126 atoms): 117 s on 16 vCPUs (AMD EPYC).", "rev-vdW-DF2 states of a free atom in the DFT code (1 atoms): 20 s on 8 vCPUs (AMD EPYC).", "rev-vdW-DF2 points that settle a minimum, and its search for lower states, in the DFT code, 3 runs (127 atoms): 146 to 321 s each on 16 vCPUs (AMD EPYC, Intel Xeon, Intel Xeon 6975P-C).", "rev-vdW-DF2 points that settle a saddle, and its search for lower states, in the DFT code, 5 runs (127 atoms): 211 to 425 s each on 16 vCPUs (AMD EPYC, Intel Xeon).", "PBEsol relaxation of a clean slab, 2 runs (126 atoms): 35 to 86 s each on 16 vCPUs (AMD EPYC).", "PBEsol single point of a clean slab, with the search for lower states, in the DFT code (126 atoms): 106 s on 16 vCPUs (AMD EPYC).", "PBEsol states of a free atom in the DFT code (1 atoms): 13 s on 8 vCPUs (AMD EPYC).", "PBEsol points that settle a minimum, and its search for lower states, in the DFT code, 3 runs (127 atoms): 266 to 335 s each on 16 vCPUs (AMD EPYC, Intel Xeon).", "PBEsol points that settle a saddle, and its search for lower states, in the DFT code, 5 runs (127 atoms): 210 to 333 s each on 16 vCPUs (AMD EPYC, AMD EPYC 9755, Intel Xeon, Intel Xeon 6975P-C).", "HSE06+D3(BJ) single point of a clean slab, with the search for lower states, in the DFT code (126 atoms): 33 s on one H200.", "HSE06+D3(BJ) states of a free atom in the DFT code (1 atoms): 50 s on 8 vCPUs (AMD EPYC).", "HSE06+D3(BJ) single point of a clean slab, for its band edges, in the DFT code (126 atoms): 13 s on one H100.", "HSE06+D3(BJ) single points, with the search for lower states, in the DFT code (127 atoms): 68 s on one H100."]}